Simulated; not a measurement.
{"formula": "CsPt2B2", "space_group": "C2/m", "property": "electric field gradients and quadrupole couplings", "method": {"name": "r²SCAN", "program": "dft", "known_error": "These runs use's own PAW data, which differ from the ground state's."}, "notes": ["The gradients are for atoms at rest. Vzz is the tensor's principal value of largest size. A coupling is the size of eQVzz/h, for the isotope's tabulated quadrupole moment Q (Stone, IAEA, INDC(NDS)-0833, 2021).", "Spin–orbit coupling is left out, which can move the gradients at and beside Pt. In our tests it moved some heavy elements' by next to nothing, and Bi's in Bi₂Se₃ by over half.", "We haven't compared a gradient at Pt with measurement, so the known error doesn't cover it."], "caution": "Some of these results are doubtful; see the notes after them.", "values": {"sites": {"Cs": {"Vzz_1e21_V_per_m2": -22.3, "asymmetry": 0.01, "isotope": "133Cs", "quadrupole_coupling_size_MHz": 1.85, "highest_NQR_line_MHz": 0.396}, "Pt": {"Vzz_1e21_V_per_m2": 51.1, "asymmetry": 0.05, "Vzz_axis": "at 88° to its shortest bond (to B)"}, "B": {"Vzz_1e21_V_per_m2": 2.41, "asymmetry": 0.34, "isotope": "11B", "quadrupole_coupling_size_MHz": 2.37, "highest_NQR_line_MHz": 1.21}}}, "structure": {"cell": {"a": 5.195, "b": 6.612, "c": 7.111, "beta": 113.38}, "sites": [["Cs", "2a", 0, 0, 0], ["Pt", "4h", 0, 0.2058, 0.5], ["B", "4i", 0.3289, 0, 0.5109]], "relaxed_in": "r²SCAN", "starting_structure": "a guess, made by putting other elements into another crystal's structure, and relaxing or resizing it with learned potentials"}, "ground_state": {"method": "r²SCAN", "program": "dft", "energy_above_hull_meV_per_atom": 0, "magnetic_order": "none"}, "notes_on_the_results": {"notes": ["By Löwdin's projections in the DFT code, Pt's d orbitals hold 8.75 electrons, and dxy + dx²−y² − (dxz + dyz)/2 − dz² is −0.45, with z along the axis of Vzz. These counts move charge from anions to cations, so they compare only between sites with like neighbours, and to about 0.03 electron. A positive imbalance makes Vzz more positive, but uneven p orbitals, which aren't counted, often outweigh it.", "The gradient at Pt is what is left of large parts that cancel.", "At Cs and B, a coarser mesh of k-points may change the gradient by up to a quarter, or by 0.04 × 10²¹ V/m² where it is small."]}, "run_times": {"this_property": ["r²SCAN single point with electric field gradients (5 atoms, 3,750 k-points): 66 s on 4 vCPUs (Intel Xeon).", "r²SCAN single point with electric field gradients on a coarser k-mesh as a check (5 atoms, 2,025 k-points): 78 s on 4 vCPUs (Intel Xeon).", "r²SCAN single point (5 atoms, 810 k-points): 27 s on 4 vCPUs (Intel Xeon).", "Together these used 11 vCPU-minutes."]}}